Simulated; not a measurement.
{"formula": "Zr6MnTe2", "space_group": "P-62m", "property": "magnetocrystalline anisotropy and orbital moments", "method": {"name": "r²SCAN with spin–orbit coupling, in the projected form, by second variation, summed by tetrahedra", "program": "dft", "known_error": "On 20 ferromagnetic metals in our tests, given their measured structures and orders, it had the measured easy direction for 16 and the anisotropy constant within a factor of two for 10, but another order can reverse its sign. r²SCAN has no unique form for spins that can tilt. On 60 random magnets with small cells, in the DFT code but with smearing, older PAW data and coarser k-meshes, the spin–orbit part in its multicollinear form, which we trust less, differed from the projected form's by a median of 21%, and had the other sign for 6. In the projected form, second variation came within 10% of self-consistent runs for 56 of the 58 of those that had both."}, "notes": ["The anisotropy is for 0 K, and includes the dipolar energy. We haven't tested the orbital moments against measurements.", "An element's sites are numbered as they come in the structure.", "The remaining notes are on the crystal's structure and ground state.", "r²SCAN can give a metal moments that are too large, or that the real one lacks, and can choose the wrong order."], "structure": {"cell": {"a": 7.752, "c": 3.738}, "sites": [["Zr", "3f", 0.4085, 0, 0], ["Zr", "3g", 0.7588, 0, 0.5], ["Mn", "1a", 0, 0, 0], ["Te", "2d", "1/3", "2/3", 0.5]], "relaxed_in": "r²SCAN", "starting_structure": "a calculated one from the Materials Project"}, "values": {"anisotropy_constant_MJ_per_m3": -0.24, "anisotropy_energy_meV_per_magnetic_atom": -0.29, "easy_plane_at_right_angles_to": "c", "direction_is_clear_of_the_k_point_error": true, "spin_magnetisation_T": 0.14, "orbital_moments_μB": {"spins along c": {"Zr2": -0.011, "Mn": 0.003}, "spins along a": {"Zr2": -0.007, "Mn": 0.002}}}, "ground_state": {"method": "r²SCAN", "program": "dft", "energy_above_hull_meV_per_atom": 0, "magnetic_order": "ferromagnetic"}, "notes_on_the_results": {"notes": ["Spin–orbit coupling is added to the collinear state by second variation. In r²SCAN the spin moments within atomic spheres are Zr1 0.06, Zr2 −0.13, Mn 2.77 μB.", "The spins lie in the plane at right angles to c. Along c they cost 0.290 meV per magnetic atom more, so K = −0.239 MJ/m³, to within about 0.037 from the k-points and how they are summed.", "In meV per magnetic atom, the energy along a less that along c is made of −0.206 from spin–orbit coupling in second variation with smearing, −0.089 from removing the smearing and +0.005 from the dipolar fields between the atoms (without a sample's shape). Half the change in each element's spin–orbit energy is Zr −0.217, Mn −0.012, Te +0.026. That splits what two elements cause together equally between them, and would add up to the first part if second order were exact.", "Orbital moments are means over a site's atoms, projected on orthogonalised (Löwdin) atomic orbitals, in second variation, and positive where parallel to the atom's spin.", "The anisotropy field 2|K|/M would be 4.3 T, but no field, magnetic hardness or energy product is given as a value where μ₀M is under 0.2 T.", "The dipolar part is summed over the spin density of the run without spin–orbit coupling. It leaves out each atom's field on itself, taking an atom to be all the points that lie nearest to it. With touching spheres as the atoms, it would be +0.000 meV per magnetic atom, in place of +0.005.", "In its projected form, r²SCAN sees the spin density only along the direction that is being tested, so a tilt of the spins away from that direction has no exchange field.", "The finest k-mesh has 2,000 points. The directions' energies are summed on it by tetrahedra, which have no smearing but converge more slowly with the k-mesh. The density, the spin and orbital moments and the elements' shares have a Gaussian smearing of 0.1 eV. The PAW data and the cutoff, of 528 eV, are the defaults of the DFT code."]}, "run_times": {"this_property": ["r²SCAN single point (9 atoms, 250 k-points, spin-polarised): 24 s on 4 vCPUs (Intel Xeon).", "NumPy and SciPy, dipolar sum over the spin density: 5 s on 4 vCPUs (Intel Xeon).", "r²SCAN single point with force-theorem magnetic anisotropy, continued from the converged state (9 atoms, 250 k-points, 2,000-point k-mesh for the non-self-consistent bands, spin-polarised): 3.9 min on 4 vCPUs (Intel Xeon).", "Together these used 18 vCPU-minutes."]}}